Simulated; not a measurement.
{"formula": "UAu2Al2", "space_group": "P4/nmm", "property": "orbital make-up of the electronic states", "method": {"name": "r²SCAN, with Löwdin's projections of the states", "program": "our DFT code", "known_error": "In our tests on 61 crystals, our DFT code and VASP agreed within 0.05 eV on a centre and 1 point on a share nine times in ten, but another choice of orbitals often changes a share by 10 to 60% of itself, and typically moves a centre by 0.1 eV, or by 0.3 for an early metal's d and 0.7 for a metal's p."}, "notes": ["Our DFT code projects the states on free atoms' orbitals, made orthogonal by Löwdin's method, and our own script averages over energy, so counts and shares are approximate.", "A shell's centre is the mean energy of the middle 80% of its filled states, over all its element's atoms, and its marks are the means around their 10% and 90% points. Its count includes its share of the bonds, so a formally empty shell has one too.", "Energies are from the Fermi level, and states are counted down to −12 eV, or −17 for U 6d and Al 3p. A shell may have gaps between its marks, so its centre is a mean and needn't be a level. Weight in a distant band can pull a mark far out, and the centre too.", "In reality the 5f states of U are much changed by spin–orbit coupling and by correlation, which are left out, so their figures are only a rough guide.", "Densities of states are of both spins, and are converged to about 5%, except beside narrow peaks and in dips. Those at the Fermi level are averaged over about 0.1 eV, so beside a steep edge they take in its tail.", "The rest of the states lies in shells that aren't named, such as most elements' outer s, or in no orbital, as between the atoms. Most metals' empty p shells aren't projected on, so their neighbours' counts and shares take in part of that weight.", "The d shell of U is wide enough to take in part of the neighbours' states, so its weight in the filled states and at the Fermi level can be too high.", "These states are calculated without spin–orbit coupling, which would split Au 5d.", "The remaining notes are on the crystal's structure and ground state.", "A partly filled 5f shell has several states in r²SCAN, and a calculation can end in one that is up to 0.1 eV per atom above the lowest, with another gap and another ranking of the magnetic orders. In our tests, r²SCAN's volumes for metals with moments on uranium ran from 4% too small to 7% too large.", "DFT can miss strong correlation in the 5f bands of uranium, so the real states at the Fermi level may be quite different.", "r²SCAN can give a metal moments that are too large, or that the real one lacks, and can choose the wrong order."], "caution": "The crystal's structure or ground state is in some doubt; see the notes after the results.", "structure": {"origin_choice": 2, "cell": {"a": 4.342, "c": 10.564}, "sites": [["U", "2c", 0.25, 0.25, 0.2478], ["Au", "2a", 0.75, 0.25, 0], ["Au", "2c", 0.25, 0.25, 0.6316], ["Al", "2b", 0.75, 0.25, 0.5], ["Al", "2c", 0.25, 0.25, 0.8672]], "relaxed_in": "r²SCAN", "starting_structure": "a calculated one from the Materials Project"}, "values": {"filled_shells": {"U 6d": {"electrons_per_atom": 2.6, "centre_eV": -2.52, "lower_mark_eV": -6.9, "upper_mark_eV": -0.3}, "U 5f": {"electrons_per_atom": 3.0, "centre_eV": -0.48, "lower_mark_eV": -1.5, "upper_mark_eV": -0.2}, "Au 5d": {"electrons_per_atom": 9.5, "centre_eV": -5.54, "lower_mark_eV": -6.6, "upper_mark_eV": -4.0}, "Al 3p": {"electrons_per_atom": 2.3, "centre_eV": -3.23, "lower_mark_eV": -7.1, "upper_mark_eV": -0.5}}, "states_at_the_fermi_level_per_eV_per_atom": 0.62, "mean_states_per_eV_per_atom_in_ranges_from_the_fermi_level": {"−1.5 to 0 eV": 0.89, "−0.3 to 0 eV": 0.88, "0 to 0.3 eV": 0.51, "0 to 1.5 eV": 0.73}, "shares_at_the_fermi_level_percent": {"U 5f": 35, "U 6d": 28, "Al 3p": 21, "Au 5d": 6, "the rest": 9}, "states_at_the_fermi_level_per_eV_per_atom_of_its_element": {"U 6d": 0.88, "U 5f": 1.09, "Au 5d": 0.095, "Al 3p": 0.34}}, "ground_state": {"method": "r²SCAN", "program": "our DFT code", "energy_above_hull_meV_per_atom": 0, "magnetic_order": "antiferromagnetic"}, "notes_on_the_results": {"notes": ["Within 1.5 eV of the Fermi level the density of states, per eV and atom and averaged over about 0.1 eV, is highest (1.77) at −0.40 eV. It stays above half of that from −0.62 to −0.18 eV. Within 1.5 eV of the Fermi level it is lowest (0.40) at +0.40 eV.", "The remaining notes are on the crystal's structure and ground state.", "The ground state's moments on uranium are the spins alone, without the orbital moments that spin–orbit coupling brings. The real moments on uranium, and their order, may be quite different, and in many such metals they vanish.", "In its magnetic order, a distortion strains the crystal by up to 0.5% and shifts atoms by up to 0.02 Å, which is averaged out in the structure that is given."]}, "run_times": {"this_property": ["Our DFT code, r²SCAN single point with density of states (20 atoms, 128 k-points, 840-point k-mesh for the density of states, spin-polarised): 7.6 min on 16 vCPUs (AMD EPYC)."]}}